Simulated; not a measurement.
{"formula": "Ce2NpO6", "space_group": "P-3m1", "property": "relaxed structure and formation energy", "method": {"name": "r²SCAN+U (U = 1 eV on Ce and 1 eV on Np)", "program": "dft", "known_error": "On 18 oxides and halides of Np and Pu in our tests, each left out of the fit of its elements' energies, it missed measured formation enthalpies by 0.04 eV per atom on average, but, partly against estimated enthalpies, it put some halides 0.05 to 0.27 too low."}, "notes": ["A learned potential took the relaxation's first steps, and DFT finished it. No distortion of lower symmetry was looked for, except any that an order of spins or orbitals brings, so the crystal may be unstable against one.", "The values with spin–orbit coupling rest on a further run, with no atom moved and the spins started along c. All the others leave it out.", "The hull is built from a list of measured and predicted phases of these elements, in the same method. Most of those were relaxed by a learned potential and then loosely by DFT, which in a few left the potential's cell as it was.", "The energies of the metals with a U, and of O₂, F₂ and Cl₂, each have a shift that is fitted to measured formation enthalpies.", "A label such as O1 counts that element's sites, in the structure's order.", "The formation energy is relative to Ce's fitted energy, Np's fitted energy and O₂'s fitted energy.", "The moments on neptunium are the spins alone, without the orbital moment, which opposes the spin and is usually as large or larger. The real moments on neptunium, and their order, may be quite different, or they may vanish.", "Neptunium has no stable isotope, so this crystal is radioactive.", "The formation energy isn't corrected for spin–orbit coupling.", "In our tests on UO₂, CeO₂ and CeF₃, the gap in r²SCAN+U was about 1 to 3 eV too narrow (against the measured gaps in Chen and Kaltsoyannis, J. Phys. Chem. C 126, 11426, 2022; Lukens et al., Chemical Science, 2023; and Itoh et al., Journal of Luminescence, 2009).", "With spin–orbit coupling a gap in r²SCAN+U is usually too narrow, so it needn't be nearer the real one than the gap without.", "r²SCAN+U can choose the wrong magnetic order, or give one to a crystal that really has none."], "caution": "Some of these results are doubtful; see the notes after them.", "values": {"formation_energy_eV_per_atom": -3.735, "energy_above_hull_meV_per_atom": 0, "band_gap_eV": 0.91, "gap_is_direct": true, "least_direct_gap_eV": 0.91, "density_g_per_cm3": 8.44, "volume_Å3_per_atom": 13.4, "magnetic_order": "ferromagnetic", "kind_of_order_is_decided_in_this_method": false, "net_moment_μB_per_formula_unit": 3.0, "band_gap_with_spin_orbit_eV": 0.75, "dimensions_of_bonding": 3, "is_polar": false, "nearest_neighbours_Å": {"Np–O": 2.34, "Ce–O": 2.35}, "neighbours": {"Ce": "8 O (3 at 2.35 and 5 at 2.36 Å) [CeO₈ cube]", "Np": "8 O (2 at 2.34 and 6 at 2.35 Å) [NpO₈ cube]", "O1": "1 Np at 2.34 Å and 3 Ce at 2.36 Å", "O2": "3 Np at 2.35 Å and 1 Ce at 2.36 Å", "O3": "4 Ce (3 at 2.35 and 1 at 2.36 Å)"}, "shortest_distances_of_other_pairs_Å": {"Ce–Np": 3.84, "Ce–Ce": 3.85, "Np–Np": 3.85}, "lowest_mixture_of_other_formulas": [{"formula": "Ce4NpO10", "space_group": "C2/m", "share_of_atoms": 0.556, "formation_energy_eV_per_atom": -3.748, "structure_is_by_analogy": true}, {"formula": "CeNpO4", "space_group": "I4_1/amd", "share_of_atoms": 0.444, "formation_energy_eV_per_atom": -3.718, "structure_is_by_analogy": true}], "energy_above_that_mixture_meV_per_atom": -1}, "structure": {"cell": {"a": 3.847, "c": 9.411}, "sites": [["Ce", "2d", "1/3", "2/3", 0.3332], ["Np", "1a", 0, 0, 0], ["O", "2c", 0, 0, 0.2486], ["O", "2d", "1/3", "2/3", 0.0821], ["O", "2d", "1/3", "2/3", 0.5836]], "relaxed_in": "r²SCAN+U (U = 1 eV on Ce and 1 eV on Np)", "before_relaxation": {"source": "a guess, made by putting other elements into another crystal's structure, and relaxing or resizing it with learned potentials", "space_group": "P-3m1", "cell": {"a": 3.849, "c": 9.409}, "sites": [["Ce", "2d", "1/3", "2/3", 0.3335], ["Np", "1a", 0, 0, 0], ["O", "2c", 0, 0, 0.2488], ["O", "2d", "1/3", "2/3", 0.0812], ["O", "2d", "1/3", "2/3", 0.5828]]}}, "notes_on_the_results": {"notes": ["Through its 8 O, Ce shares edges with 9 Ce and 3 Np. Through its 8 O, Np shares edges with 6 Ce and 6 Np.", "Another structure of this formula, one built by analogy in space group Immm, is level with the crystal, and has nearly the same volume.", "The relaxed crystal is itself among the listed phases, one built by analogy with a form of Ce₂ThO₆.", "The magnetic order is undecided, since the lowest states are too close to rank with confidence.", "Occupations of the f shells' natural orbitals, out of 1 for each spin, with U = 1 eV on Ce and 1 eV on Np: Ce, majority 0.14, 0.07, 0.06 × 2, 0.04 × 3 and minority 0.14, 0.06 × 3, 0.03 × 3; Np, majority 0.99, 0.98 × 2, 0.16, 0.07 × 3 and minority 0.13, 0.06 × 3, 0.03 × 3. These 5f orbitals are found without spin–orbit coupling, which would mix them, so the real states are combinations of them.", "The electrons with a U may settle in several states, and this is the lowest that a search found in this cell. The orbitals with a U have less symmetry than the starting structure, and the atoms were free to follow.", "The band gap is direct, at L. Both edges of the gap belong to the majority spin. The conduction bands are as low at M, to within 0.01 eV."]}, "run_times": {"relaxation_and_ground_state": ["The learned potential PET-OMat, first guess at the structure, which DFT may not use (9 atoms): 8 s on 4 vCPUs (AMD EPYC).", "r²SCAN+U single point, 9 runs: from 15 s (9 atoms, 144 k-points, light settings) to 2.5 min (9 atoms, 400 k-points, spin-polarised) on 4 vCPUs, summing to 7.4 min.", "r²SCAN+U single point, 5 runs (spin-polarised): from 45 s (18 atoms, 200 k-points) to 5.5 min (36 atoms, 64 k-points, light settings) on 16 vCPUs (Intel Xeon), summing to 12 min.", "r²SCAN+U search for the lowest filling of the orbitals, 2 runs (9 atoms, 36 k-points, spin-polarised, light settings): 38 s to 1.7 min each on 4 vCPUs (Intel Xeon).", "r²SCAN+U relaxation (9 atoms, 243 k-points, spin-polarised, 7 steps): 1.9 min on 16 vCPUs (Intel Xeon).", "r²SCAN+U single point with band energies (9 atoms, 400 k-points, bands at 214 k-points, spin-polarised): 44 s on 16 vCPUs (Intel Xeon).", "r²SCAN+U single point with band energies, 3 runs (9 atoms, spin-polarised): from 63 s (144 k-points, bands at 16 k-points) to 1.8 min (400 k-points, bands at 45 k-points) on 4 vCPUs (Intel Xeon), summing to 4.2 min.", "r²SCAN+U+SOC single point with band energies, 2 runs (9 atoms, 144 k-points): 2.1 min (bands at 16 k-points) and 4.3 min (with a search for the band edges over many further k-points) on 16 vCPUs (Intel Xeon).", "Together these used 6.6 vCPU-hours."]}}